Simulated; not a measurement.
{"formula": "SmPtP", "space_group": "P-6m2", "property": "electron–phonon coupling and superconductivity", "method": {"name": "Harmonic phonons and their coupling to the electrons by linear response in r²SCAN, without spin–orbit coupling, and then the isotropic Eliashberg equations, with an assumed μ* of 0.13, the conventional value (arXiv:cond-mat/9604124), which we take at the phonons' root mean square energy", "program": "our DFT code", "known_error": "In our tests on 39 superconductors it gave 0.3 to 5.5 times the measured transition temperature, and typically 1.3 times, on 20 its λ was typically 1.5 times the value inferred from experiment, and a few metals that hardly superconduct, or don't, got transitions of up to 12 K, but no crystal in those tests has 4f moments."}, "notes": ["The mesh of phonons stands for a supercell 12 Å wide. The electrons' smearing of 0.4 eV, with which the phonons were calculated, can hide a weak charge-density wave. For the sums over the Fermi surface, the phonons and their coupling were interpolated onto a much denser mesh.", "The 4f moments of Sm, which would break the pairs and could remove any transition, are left out. Spin–orbit coupling is left out, which may matter with Pt.", "Our own script gets the gap at 0 K, which is Δ and not 2Δ, from the isotropic transition by Mitrović's fit, the coherence length from that gap, and the penetration depth from λ and the plasma energy, as means over directions for a crystal without defects.", "The remaining notes are on the crystal's structure and ground state.", "Sm is calculated as trivalent, with its 4f electrons held in the core, so their moment and levels are left out. Its PAW file is pslibrary's, regenerated with an added f projector that was set by agreement with VASP.", "The ground state's values with spin–orbit coupling are our DFT code's without it, plus the changes that VASP finds in r²SCAN, since our DFT code can't add it with our PAW files that hold 4f electrons in the core."], "caution": "Some of these results are doubtful; see the notes after them.", "structure": {"cell": {"a": 4.141, "c": 3.998}, "sites": [["Sm", "1a", 0, 0, 0], ["Pt", "1d", "1/3", "2/3", 0.5], ["P", "1f", "2/3", "1/3", 0.5]], "relaxed_in": "r²SCAN", "starting_structure": "a calculated one from the Materials Project"}, "values": {"electron_phonon_coupling_lambda": 0.43, "lambda_by_the_element_that_moves": {"Sm": 0.15, "Pt": 0.14, "P": 0.14}, "three_lowest_branches_share_of_lambda_percent": 39, "most_strongly_coupled_share_of_the_zone_that_gives_half_of_lambda_percent": 33, "superconducting_temperature_without_4f_moments_K": 0.42, "superconducting_temperature_at_other_mu_star_without_4f_moments_K": {"0.10": 0.86, "0.16": 0.17}, "superconducting_temperature_anisotropic_without_4f_moments_K": 0.75, "superconducting_temperature_by_mcmillans_formula_without_4f_moments_K": 0.49, "superconducting_temperature_by_allen_and_dynes_formula_without_4f_moments_K": 0.5, "superconducting_gap_without_4f_moments_meV": 0.063, "london_penetration_depth_without_4f_moments_nm": 61, "coherence_length_without_4f_moments_nm": 1200, "sommerfeld_coefficient_with_phonon_enhancement_mJ_per_K2_per_mol_of_formula_units": 4.5, "states_of_both_spins_at_fermi_level_per_eV_per_atom": 0.44, "plasma_energy_eV": 3.9, "root_mean_square_fermi_speed_1e6_m_per_s": 0.51, "coupling_weighted_logarithmic_mean_phonon_energy_meV": 13, "coupling_weighted_root_mean_square_phonon_energy_meV": 18, "lambda_times_mean_square_phonon_energy_meV2": 150, "phonon_energy_below_which_half_of_lambda_lies_meV": 12, "highest_phonon_energy_meV": 44}, "ground_state": {"method": "r²SCAN", "program": "our DFT code", "energy_above_hull_meV_per_atom": 0, "magnetic_order_without_4f_moments": "none"}, "notes_on_the_results": {"notes": ["The anisotropic transition temperature is from equations that let the gap vary over the Fermi surface, and follow the density of states away from the Fermi level. At a quarter of that temperature, the middle 90% of the states at the Fermi level have gaps of 0.045 to 0.144 meV, a spread of 103% of their mean. With a transition under 1 K, that spread is unsure, and isn't among the values.", "With an eighth of the points on the mesh for the Fermi surface, λ comes out within 1%, and the transition within 0.1 K. The full mesh's density of states is within 3% of the converged one. The phonons' own mesh wasn't refined. The phonons were calculated directly at none of the wavevectors that would double the primitive cell, so an instability there could be missed."]}, "run_times": {"this_property": ["Our DFT code, r²SCAN single point (3 atoms, 6×6×6 k-mesh): 12 s on 4 vCPUs (Intel Xeon).", "Our DFT code, r²SCAN relaxation (3 atoms, 810 k-points, 3 steps): 13 s on 4 vCPUs (Intel Xeon).", "Our DFT code, r²SCAN relaxation (3 atoms, 4,352 k-points, 3 steps): 9 s on 16 vCPUs (Intel Xeon).", "Our DFT code, r²SCAN DFPT electron–phonon coupling with its ground state, Boltzmann resistivity and Eliashberg equations (3 atoms, 9×9×9 k-mesh, 3×3×3 q-mesh, 24×24×24 fine k- and q-mesh): 7.1 min on 16 vCPUs (Intel Xeon).", "Together these used 2.0 vCPU-hours."]}}